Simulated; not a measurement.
{"formula": "Na2LiHgF6", "space_group": "P1", "property": "effective masses", "method": {"name": "r²SCAN without spin–orbit coupling or phonons, as the bare bands' conductivity masses, averaged over each edge's carriers at 300 K", "program": "The DFT code and BoltzTraP2 26.3.1"}, "notes": ["A carrier's mass is the harmonic mean over directions.", "The distance to the next band is the least at one k-point, among the states within 0.1 eV of the edge.", "A density-of-states mass is that of one band with both spins which would hold as many carriers.", "Spin–orbit coupling on its heavy atoms can change the masses markedly.", "The moments are held in their order, which a real crystal may have lost at 300 K. Another order, even of nearly the same energy, can halve or double a heavy mass.", "Values are capped at 50 mₑ. A heavier mass is only rough, and the interpolation's noise can make it far too light.", "Coordinates of k are in the reciprocal axes of the conventional cell.", "The remaining notes are on the crystal's structure and ground state.", "r²SCAN can choose the wrong magnetic order, or give one to a crystal that really has none."], "caution": "Some of these results are doubtful; see the notes after them.", "structure": {"cell": {"a": 5.549, "b": 5.577, "c": 5.734, "alpha": 61.19, "beta": 62.66, "gamma": 61.43}, "sites": [["Na", "1a", 0, 0, 0], ["Na", "1a", 0.4715, 0.4947, 0.5068], ["Li", "1a", 0.2031, 0.2061, 0.3564], ["Hg", "1a", 0.703, 0.7023, 0.8666], ["F", "1a", 0.0832, 0.3949, 0.6246], ["F", "1a", 0.309, 0.9379, 0.1838], ["F", "1a", 0.425, 0.8318, 0.6469], ["F", "1a", 0.5704, 0.3348, 0.1385], ["F", "1a", 0.8209, 0.0747, 0.6495], ["F", "1a", 0.9323, 0.5711, 0.1397]], "relaxed_in": "r²SCAN", "starting_structure": "a calculated one from the Alexandria database"}, "values": {"electron_mass_mₑ": 18, "electron_masses_by_direction_mₑ": {"at 2° from [01−1]": 7.3, "at 3° from [111]": "over 50", "at 18° from the normal to the bc plane": "over 50"}, "electron_density_of_states_mass_mₑ": 16, "effective_density_of_conduction_states_at_300_K_per_cm3": 1.6e+21, "conduction_bottom_at": "zone-boundary point k = (0, 0.5, 0)", "distance_to_the_next_conduction_band_of_its_spin_eV": 4.14, "distance_to_the_conduction_bottom_of_the_other_spin_eV": 3.7, "hole_mass_mₑ": 4.7, "hole_masses_by_direction_mₑ": {"at 16° from [1−1−1]": 2.4, "at 12° from [1−11]": 7.9, "at 19° from [11−1]": 11}, "hole_density_of_states_mass_mₑ": 3.2, "effective_density_of_valence_states_at_300_K_per_cm3": 1.4e+20, "valence_top_at": "Γ", "distance_to_the_next_valence_band_of_its_spin_eV": 0.76, "distance_to_the_valence_top_of_the_other_spin_eV": 0.2}, "ground_state": {"method": "r²SCAN", "program": "dft", "energy_above_hull_meV_per_atom": 64, "magnetic_order": "ferromagnetic", "kind_of_order_is_decided_in_this_method": false}, "notes_on_the_results": {"notes": ["Electrons, whose edge lies at the zone-boundary point k = (0, 0.5, 0): 7.34 mₑ at 2° from [01−1], 51 at 3° from [111] and 87 at 18° from the normal to the bc plane, with a harmonic mean of 17.9. Their density-of-states mass, that of one band with both spins which would hold as many carriers as all their valleys do, is 16.0 mₑ. At the edge's own wavevector, the next band of its spin lies 5.06 eV higher. Among the states within 0.1 eV of the edge, that vertical distance falls to about 4.14 eV. The other spin's edge lies about 3.70 eV higher.", "HSE06 puts the conduction bottom near k = (0.39, 0.21, −0.3), so the electrons' masses may differ from these.", "The gap of these bands, 0.44 eV, is well under HSE06's, 1.55, so their edges may be other states than the real ones, or have other shapes.", "The remaining notes are on the crystal's structure and ground state.", "The crystal's relaxation began in space group R3 with 10 atoms in the primitive cell, and didn't keep that symmetry.", "The magnetic order is undecided, since the lowest states are too close to rank with confidence.", "The gap depends on the order: in r²SCAN and on the same k-points, another state, with opposed spins and no net moment, has a gap that is 0.08 eV wider.", "In r²SCAN, a gap as narrow as this crystal's is often half the real one, or less."], "on_the_method": {"known_error": "We have no test on magnets or on bands as narrow as its electrons' and holes', whose masses depend strongly on the functional, and whose real carriers often hop as small polarons."}}, "run_times": {"this_property": ["r²SCAN single point with band energies, 5 runs (10 atoms, 7×7×7 k-mesh, spin-polarised): from 23 s (bands at 1 k-point) to 70 s (bands at 320 k-points) on 16 vCPUs (Intel Xeon), summing to 3.8 min.", "BoltzTraP2, band interpolation and Boltzmann transport (10 atoms, 4 bands, 496 irreducible k-points): 8 s on 4 vCPUs (AMD EPYC).", "Together these used 61 vCPU-minutes."]}}